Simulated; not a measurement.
{"film": "amorphous In–Ga oxide (In:Ga = 1:2)", "defect": "an oxygen vacancy", "method": "Plane-wave PAW DFT in VASP 6.6.1, with the potentials In_d, Ga_d_GW, Zn, O and H, at 450 eV, in a periodic amorphous cell of about 72 metal atoms, made self-consistent at the one k-point (¼, ¼, ¼). Each run begins with a rough one in PBEsol, which in a charged cell gives a BRMIX warning, as it starts from neutral atoms. Every run is a single point at a structure that r²SCAN relaxed in our DFT code, in a cell that a learned potential had quenched. A defect's structure is a minimum from a search about one site. It needn't be the lowest there, nor its charge the stable one. The cell has one defect for about 100 O, and a uniform background cancels any charge. Its O are matched to the perfect film's by the least movement, which also names any vacant site, and a distance from the defect is from the nearest of that site and its H. r²SCAN and LAK are meta-GGAs, and HSE06 is a screened hybrid. A shift is a core electron's binding energy, as XPS sees it, less its element's mean in the perfect cell. An initial-state shift has no hole, and is that of the depth of r²SCAN's 1s level, for the metals too. A shift with the hole comes from the cost in total energy of taking an electron from one atom's O 1s, In 3d, Ga 2p or Zn 2p shell and out of the cell, while the valence electrons relax, without spin, and the atoms and the other core electrons are held. That cost less the 1s level's depth is set against its mean over eight O, or two atoms of that metal, drawn at random from the perfect cell, and the difference is added to the initial-state shift. A defect's cell is aligned with the perfect one on the levels of the half of the atoms that lie furthest from the defect. The atoms described are any hydroxyl's O, the nearest metal to any H on metal and, where electrons are trapped, the nearby metal or pair of metals whose spheres gain most s electrons in r²SCAN. Beside an H, those must also match the metals that hold the electrons in our DFT code. If that leaves no O or no metal, the most changed one is added, which is that within 4 Å whose 1s level the defect moves most, up or down. In, Ga and Zn count as bonded to O within 2.65, 2.35 and 2.5 Å, and to H within 2.45, 2.2 and 2.25, and H to O within 1.3.", "film's_making": "The film is modelled by 8 cubic, periodic and stoichiometric cells of 180 atoms, with no surface and no hydrogen of their own. A learned potential cooled each from a melt, at 10 K/ps from 1,900 to 700 K, at no pressure. r²SCAN relaxed the cells to zero pressure, though a cube keeps a shear stress of about 1 GPa, and aged them: it put a vacancy (neutral, and +2) or a proton at each O, or a hydride beside each metal atom, relaxed, undid that and relaxed again, and kept any form that was over 0.04 eV lower with no O–O or metal–metal bond. A wider search can still find lower ones. A sputtered or ALD film isn't made so, and its structure may differ.", "known_errors": "An initial-state shift can have the wrong sign beside a defect: in our first 450 or so defects, r²SCAN's hole added 0.4 to 1.0 eV at a hydroxyl, and took 0.3 to 1.0 eV from a metal with trapped electrons, 0.2 ± 0.1 from a hydride's metal and 0.1 ± 0.2 from an O beside a vacancy. Beside a charged defect that was alone, with no free carriers, the shifts would be roughly 0.2 eV higher for each positive charge and lower for each negative one, which can be 100% of them, and that isn't added. The few drawn atoms leave the zero of the shifts with a hole unsure by about 0.04 eV, or 8% of a shift of 0.5 eV. In five defects' cells, a cutoff of 600 eV or four k-points moved r²SCAN's shifts by at most 0.01 eV, or 2% of their mean size. Between gases, such shifts were within about 5% of those of PySCF with all electrons, though each metal had only two or three gases. No larger cell was tried, and no second code has repeated a film.", "lab_check": "Against hydroxyls' measured O 1s shifts in eight crystalline hydroxides and oxyhydroxides, r²SCAN's were 14% (0.16 eV) off on average, mostly too small, which passes our bar of 25%. LAK's and HSE06's were 12% off. In amorphous InGaZnO₄, ZnGa₂O₄ and ZnAl₂O₄, seven separations of O 1s from a metal's line, less the same in that metal's own oxide, were 92% (0.23 eV) off in r²SCAN, which misses that bar, though the sources themselves scatter by 0.1 to 0.3 eV. The shifts of metal–metal bonds in GaSe and InSe had the right sign and were 33% too small, but are too few for a test. No shift at a vacancy or a hydride was checked.", "series": "XPS shifts: oxygen vacancies in amorphous In–Ga oxide (In:Ga = 1:2)", "cell": {"name": "cell 8, site 147", "atoms_with_no_defect": "In24 Ga48 O108", "side_Å": 13.18, "film's_density_g/cm³": 5.82}, "charge": "+2", "metals_about_the_vacant_site_in_the_perfect_film": "InGa2", "atoms_within_4_Å_of_the_defect_or_described_below,_by_their_numbers_in_this_cell,_xyz_in_Å": "the vacant site: 0.00 0.00 0.00; O 116: 0.93 -0.50 1.30; Ga 54: 1.73 -1.02 -0.33; Ga 49: -0.89 -0.61 1.75; O 165: 0.52 -1.22 -1.75; In 1: -1.51 -0.64 -1.50; O 138: -2.22 -0.52 0.49; O 170: -1.13 1.56 -1.43; O 82: 2.82 0.43 -0.78; Ga 45: 0.34 2.24 -2.34; O 107: -1.23 0.64 3.03; O 146: -0.82 -2.37 2.30; O 152: 1.36 3.00 -1.05; Ga 27: 1.84 -0.41 3.00; O 120: -1.69 -2.88 -1.61; In 16: 2.96 2.39 0.12; O 113: 3.06 -2.27 -0.14; O 166: 1.47 1.17 -3.35; O 159: 0.69 -3.78 0.01; O 78: 0.69 3.16 2.18; Ga 44: -2.13 3.13 -1.02", "atoms": [{"line": "O 1s of atom 116", "is": "the most changed O within 4 Å", "neighbours_(and_how_many_O_each_metal_has)": "Ga at 1.87 Å (4 O), Ga at 1.89 Å (4 O), Ga at 1.93 Å (4 O)", "from_the_defect_Å": 1.67, "in_the_perfect_film": "Ga at 1.83 Å (4 O), Ga at 2.04 Å (5 O), Ga at 2.06 Å (5 O), Ga at 2.10 Å (5 O)", "moved_from_there_Å": 0.86, "initial-state_shift_in_r²SCAN_eV": 1.06, "of_which_the_change_from_the_perfect_film_eV": 1.33, "shift_with_the_hole_eV": {"r²SCAN": 1.11, "LAK": 1.14, "HSE06": 1.14}}, {"line": "Ga 2p of atom 49", "is": "the most changed metal within 4 Å", "neighbours": "O at 1.82, 1.84, 1.85 and 1.87 Å; nearest metal Ga at 3.01 Å", "from_the_defect_Å": 2.05, "in_the_perfect_film": "O at 1.86, 1.86, 1.90, 1.95 and 2.06 Å; nearest metal Ga at 2.98 Å", "moved_from_there_Å": 0.2, "initial-state_shift_in_r²SCAN_eV": 0.41, "of_which_the_change_from_the_perfect_film_eV": 0.87, "shift_with_the_hole_eV": {"r²SCAN": 0.44, "LAK": 0.47, "HSE06": 0.47}}], "other_atoms_within_4_Å": {"columns": "the atom (and its neighbours), its distance from the defect in Å, its initial-state shift in r²SCAN, and the change in that from the perfect film, in eV", "rows": ["Ga 54 (4 O, was 5 O) 2.03 0.57 0.62", "O 165 (In2Ga, was In2Ga2) 2.19 0.75 0.84", "In 1 (5 O, was 6 O) 2.22 0.27 0.49", "O 138 (InGa2) 2.33 0.74 1.10", "O 170 (InGa2) 2.40 0.22 0.49", "O 82 (InGa2) 2.96 0.58 0.25", "Ga 45 (4 O) 3.25 -0.05 0.13", "O 107 (Ga3) 3.33 0.18 0.17", "O 146 (InGa2) 3.40 0.24 0.70", "O 152 (InGa2) 3.46 -0.19 0.03", "Ga 27 (4 O) 3.54 0.45 0.57", "O 120 (InGa2) 3.71 0.10 0.42", "In 16 (5 O) 3.81 -0.17 0.01", "O 113 (InGa2) 3.81 0.25 0.46", "O 166 (InGa2) 3.84 0.45 0.10", "O 159 (InGa2) 3.84 0.24 0.17", "O 78 (Ga2) 3.90 -1.14 0.04", "Ga 44 (4 O) 3.92 0.23 0.16"]}, "initial-state_shifts_in_r²SCAN_of_the_cell's_107_O": {"mean_change_from_the_perfect_film_of_the_13_within_4_Å_eV": 0.47, "greatest_eV": {"here": 1.06, "at_the_same_sites_in_the_perfect_film": 0.97}, "number_over_+0.8_eV": {"here": 5, "at_the_same_sites_in_the_perfect_film": 3}}, "rough_addition_to_the_shifts_beside_the_defect_if_it_were_alone,_with_no_background_or_free_carriers,_as_a_point_charge_in_the_film's_calculated_static_permittivity_eV": 0.4, "mean_seconds_for_one_hole_on_16_vCPUs,_with_the_last_two_starting_from_r²SCAN's_orbitals": {"the start in PBEsol": 254, "r²SCAN": 396, "LAK": 460, "HSE06": 2304}, "run_times": ["r²SCAN ground state, with core levels and field gradients, in VASP, 2 runs (179 to 180 atoms): 598 to 852 s each on 16 vCPUs (AMD EPYC).", "single points with a core hole in r²SCAN, then LAK, then HSE06, in VASP, 2 runs (179 atoms): 2,785 to 4,043 s each on 16 vCPUs (AMD EPYC, Intel Xeon).", "LAK ground state, with core levels and field gradients, in VASP (179 atoms): 916 s on 16 vCPUs (AMD EPYC).", "HSE06 ground state, with core levels and field gradients, in VASP (179 atoms): 4,195 s on 16 vCPUs (AMD EPYC)."]}